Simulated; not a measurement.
{"formula": "WCo7", "space_group": "P-6m2", "property": "magnetic moments under pressure", "method": {"name": "r²SCAN, from cells of slightly less and more volume with the shape and atoms relaxed, at 0 K", "program": "dft", "known_error": "In our tests of r²SCAN on three strongly magnetic metals, the net moment's fall with pressure was within 12% of the measured one in two of them, but three times too small in YFe₂, and in 29 crystals whose d ln m/d ln V was 1 or more, another meta-GGA found no magnetic order in half, and typically differed by a factor of two in the rest."}, "notes": ["The values leave out spin–orbit coupling.", "The remaining notes are on the crystal's structure and ground state.", "r²SCAN puts the magnetic metals Cr, Fe and Co too low in energy beside many of their compounds, so one that has been made can seem unstable, most of all where that element is among its competing phases.", "r²SCAN can give a metal moments that are too large, or that the real one lacks, and can choose the wrong order."], "structure": {"cell": {"a": 5.03, "c": 4.048}, "sites": [["W", "1a", 0, 0, 0], ["Co", "1d", "1/3", "2/3", 0.5], ["Co", "3j", 0.4991, 0.5009, 0], ["Co", "3k", 0.8277, 0.1723, 0.5]], "relaxed_in": "r²SCAN", "starting_structure": "an ordered model of a disordered alloy, made by putting other elements into a structure from the Materials Project or the Crystallography Open Database and relaxing it with the learned potential PET-OMat"}, "values": {"log_moment_slope_with_log_volume": 1.5, "hydrostatic_bulk_modulus_GPa": 232}, "ground_state": {"method": "r²SCAN", "program": "dft", "energy_above_hull_meV_per_atom": 161, "magnetic_order": "ferromagnetic"}, "notes_on_the_results": {"notes": ["With 2% less and more volume (steps of 0.02 in ln V), and the shape and atoms relaxed, in the same magnetic order, the pressure changes by +4.95 and −4.34 GPa, which is a bulk modulus of 232 GPa. Each 1% of volume changes a by 0.30% and c by 0.41%.", "The integral of the spin density's size, which is 1.49 μB per atom, changes by −2.82% when squeezed and by +3.16% when stretched, so d ln m/d ln V is 1.50. The net moment changes by −0.231 and +0.296 μB per formula unit."]}, "run_times": {"this_property": ["r²SCAN relaxation in a fixed cell, 7 runs (8 atoms, 1,200 k-points, spin-polarised): from 13 s (1 step) to 25 s (3 steps) on 16 vCPUs (AMD EPYC), summing to 2.2 min."]}}